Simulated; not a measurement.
{"formula": "NaTl2YCl6", "space_group": "R-3", "property": "relaxed structure and formation energy", "method": {"name": "r²SCAN+rVV10", "program": "our DFT code"}, "notes": ["The values with spin–orbit coupling rest on a further run, with no atom moved. All the others leave it out. In our tests on six compounds, our DFT code and VASP differed by 0.01 eV per atom on average in the coupling's effect on the formation energy.", "The hull is built from a list of measured and predicted phases of these elements, in the same method. Most of those were relaxed by a learned potential and then loosely by DFT, which in a few left the potential's cell as it was.", "In our tests the cohesive energies of 22 transition metals missed by 0.4 eV per atom on average, and a compound carries its elements' errors in proportion.", "Without spin–orbit coupling, which lowers free atoms of Tl, Pb, Bi and Po, the cohesive energy is too high.", "Through its 6 Cl, Na shares faces with 2 Tl, edges with 6 Tl, and corners with 6 Y. Through its 9 Cl, Tl shares faces with 1 Na and 1 Y, edges with 3 Na, 6 Tl and 3 Y, and corners with 6 Tl. Through its 6 Cl, Y shares faces with 2 Tl, edges with 6 Tl, and corners with 6 Na.", "The formation energy is relative to bcc Na, hcp Tl, hcp Y (ferromagnetic in r²SCAN+rVV10, unlike the real metal; the moments lower that metal by about 40 meV per Y atom) and Cl₂ molecules.", "The gap of a halide in r²SCAN+rVV10 is typically 25 to 35% too narrow, by our tests.", "With spin–orbit coupling a gap in r²SCAN+rVV10 is usually too narrow, so it needn't be nearer the real one than the gap without."], "caution": "Some of these results are doubtful; see the notes after them.", "structure": {"cell": {"a": 7.478, "c": 17.432}, "sites": [["Na", "3a", 0, 0, 0], ["Tl", "6c", 0, 0, 0.2517], ["Y", "3b", 0, 0, 0.5], ["Cl", "18f", 0.0116, 0.4297, 0.2517]], "relaxed_in": "r²SCAN+rVV10", "before_relaxation": {"source": "a calculated one, made by putting other elements into a structure from the Materials Project or the Crystallography Open Database and relaxing it with the learned potential PET-OMat", "space_group": "R-3", "cell": {"a": 7.634, "c": 18.334}, "sites": [["Na", "3a", 0, 0, 0], ["Tl", "6c", 0, 0, 0.2712], ["Y", "3b", 0, 0, 0.5], ["Cl", "18f", 0.0208, 0.4345, 0.2511]]}}, "values": {"formation_energy_eV_per_atom": -2.017, "energy_above_hull_meV_per_atom": 22, "cohesive_energy_eV_per_atom": 3.82, "band_gap_eV": 4.51, "gap_is_direct": true, "least_direct_gap_eV": 4.51, "density_g_per_cm3": 4.33, "volume_Å3_per_atom": 28.14, "magnetic_order": "none", "formation_energy_with_spin_orbit_eV_per_atom": -1.979, "band_gap_with_spin_orbit_eV": 4.26, "least_direct_gap_with_spin_orbit_eV": 4.26, "dimensions_of_bonding": 3, "is_polar": false, "nearest_neighbours_Å": {"Y–Cl": 2.62, "Na–Cl": 2.71, "Tl–Cl": 3.17}, "neighbours": {"Na": "6 Cl at 2.71 Å [NaCl₆ octahedron, angles 85 to 95°]", "Tl": "9 Cl (3 at 3.17, 3 at 3.57 and 3 at 3.75 Å) [3 more Cl at 4.31 Å]", "Y": "6 Cl at 2.62 Å [YCl₆ octahedron]", "Cl": "1 Y at 2.62 Å, 1 Na at 2.71 Å and 3 Tl (1 at 3.17, 1 at 3.57 and 1 at 3.75 Å)"}, "lowest_mixture_of_other_formulas": [{"formula": "Tl2YCl5", "space_group": "Pnma", "share_of_atoms": 0.8, "formation_energy_eV_per_atom": -2.012, "structure_is_from": "Alexandria"}, {"formula": "NaCl", "space_group": "Fm-3m", "share_of_atoms": 0.2, "formation_energy_eV_per_atom": -2.147, "structure_is_from": "the Materials Project"}], "energy_above_that_mixture_meV_per_atom": 22}, "notes_on_the_results": {"notes": ["DFT reaches this structure both by itself and after a learned potential has taken the relaxation's first steps. No distortion of lower symmetry was looked for, except any that an order of spins or orbitals brings, so the crystal may be unstable against one.", "Another structure of this formula, one from Alexandria in space group P2_1/c, lies 11 meV per atom below the crystal. That structure has a formation energy of −2.028 eV per atom and 28.0 Å³ per atom, and is listed with 20 atoms in its primitive cell. On its own mesh of k-points, that structure's gap is 4.7 eV in r²SCAN+rVV10.", "No moments survive from a start with parallel spins.", "The band gap is direct, at the zone-boundary point k = (0, 0, 1.5). Here k is in the reciprocal axes of the conventional cell."], "on_the_method": {"known_error": "On compounds with a large volume per atom in our tests, it missed measured formation enthalpies by 0.06 eV per atom and volumes by 1.7% on average. Its competing phases and elements may have used any of our builds. Put on one zero, their energies agreed within 0.13 meV per atom in nine of ten, but about one magnetic run in fifty ended in another state."}}, "run_times": {"relaxation_and_ground_state": ["Our DFT code, r²SCAN+rVV10 single point, 3 runs (10 atoms, 3×3×3 k-mesh): from 6 s to 9 s (spin-polarised) on 4 vCPUs (Intel Xeon), summing to 24 s.", "Our DFT code, r²SCAN+rVV10 relaxation, 2 runs (10 atoms, 3×3×3 k-mesh): 14 s (7 steps) and 16 s (8 steps) on 4 vCPUs (Intel Xeon).", "Our DFT code, r²SCAN+rVV10 relaxation (10 atoms, 5×5×5 k-mesh, 2 steps): 7 s on 16 vCPUs (Intel Xeon).", "Our DFT code, r²SCAN+rVV10 single point with band energies, 2 runs (10 atoms, 50 k-points): 6 s (bands at 3 k-points) and 13 s (bands at 41 k-points) on 4 vCPUs (Intel Xeon).", "Our DFT code, r²SCAN+rVV10+SOC single point with band energies, 2 runs (10 atoms, 3×3×3 k-mesh): 6 s (bands at 8 k-points) and 8 s (with a search for the band edges over many further k-points) on 16 vCPUs (Intel Xeon).", "Together these used 10 vCPU-minutes."]}}